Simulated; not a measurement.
{"compound": "Ni(C4H7N2O2)2", "formula": "C8H14N4NiO4", "g_per_mol": 288.9, "ligands_with_charges_guessed_from_their_bond_lengths": {"C4H7N2O2": "CC(=N[O-])C(C)=NO, bound by 2 N"}, "crystal": "The start is a measured structure (at 295 K, Dai-Xi Li et al., 2003, doi:10.1107/S1600536803024656; COD 2202758). As it's used here, it's in Ibam and is made of molecules, with 2 C8H14N4NiO4 in a primitive cell.", "method": "Plane-wave PAW DFT in VASP 6.6.1, at 520 eV, without spin–orbit coupling. rev-vdW-DF2 relaxed the crystal, with its cell and in its starting symmetry unless a mode at Γ proved clearly unstable, and the free molecule. r²SCAN-D4, r²SCAN+rVV10 and, in all but the dearest crystals, PBE0-D4 are single points on those structures. The compound is taken to stay this crystal and to evaporate whole: melting, other crystal forms, the loss of a ligand and decomposition weren't calculated, so a value doesn't show that it can be sublimed. Each molecule is in a cube that keeps it over 9 Å from its images, with a dipole correction. The crystal's k-mesh is 3×2×2 for its energies, in a primitive cell of 6.3×10.2×10.2 Å. PBE0's exact exchange is cut off at 7 Å in both phases. No larger or smaller molecule was tried in the vapour. Every method shares rev-vdW-DF2's harmonic vibrations. The crystal has no thermal expansion or disorder, which overstates the entropy of sublimation and the pressure. The gas is ideal, with one conformer and any mirror image. Above its melting point the real pressure is the liquid's, which is lower. The vibrations come from finite differences, of 0.007 Å in the gas and 0.015 Å in the crystal, in a cell of 248 atoms at one k-point, with Phonopy and no dipole–dipole correction. Imaginary modes count as real, and none as under 8 cm⁻¹. By our own approximation, each group that can turn has a weak further spring, so that its entropy tends to a free rotor's and doesn't grow without limit.", "known_errors": ["In a check against measurements, rev-vdW-DF2 met our marks for enthalpies and temperatures, but missed our mark for changes between like compounds. They're mostly halides, carbonyls, cyclopentadienyls and β-diketonates, with no amide or alkoxide. Some vibrations, single points and gases' shapes were redone after its first scores.", "On 69 measured crystals the enthalpy's mean error was 13% in rev-vdW-DF2, 13% in r²SCAN-D4, 19% in r²SCAN+rVV10 and 11% in PBE0-D4, with biases of +8%, +3%, +17% and +3%. Part of that is the measurements', as two of one compound differ by 13% on average, in the 39 that have several. In rev-vdW-DF2 the change between 92 like pairs was off by 14 kJ/mol (81% of its mean size), with the right sign in 40 of the 53 changes of 10 kJ/mol or more.", "On 29, the kelvins at which a measured pressure is reached were off by 8%, 12%, 8% and 12%, in that order of methods, and the pressures by a mean 1.0, 1.6, 1.0 and 1.7 powers of ten. For the 16 metal-organics, hypothetical packings included, log10 of the calculated pressure over the measured one averaged +1.2, +1.9, +0.1 and +2.4, and 9 M(acac)3's entropies of sublimation were 12 to 20% too high, which r²SCAN+rVV10's high enthalpies offset.", "Hypothetical packings were off by 24% in 25 enthalpies and 15% in 6 temperatures, in rev-vdW-DF2. The worst temperature, ZrBr4's, was off by -44%.", "A second DFT program, our DFT code, repeated 44 early crystals' static energies on the same structures. It differed by a mean 1.5% in r²SCAN+rVV10, but was always lower in rev-vdW-DF2: by 4 to 7% for compounds with carbon, and by up to 18% for halides.", "In small crystals, 680 eV (six tested) or finer grids (five) moved the static energies by 0.6% at most. Another 3 Å on the least vacuum and the mesh's least repeat (eleven) moved them by up to 0.3%, or 2% in SbI3. A larger cell for the vibrations moved six crystals' entropies by up to 1.6%, and their lowest optical modes by up to 7%, but in 39 whose first cell had forces of over 0.04 eV/Å it moved the entropy by up to 6%, and in 17 of those a low mode by 10 to 58%. ", "For a random 30 early molecules of over 35 atoms, a longer search of the gas's shapes, from another seed, gained at most 0.6 kJ/mol (0.3% of the static energy). "], "spin": {"net_unpaired_electrons": "0", "about": "The lowest that was found in r²SCAN, for the molecule in its starting shape. It's held in both phases, with the crystal's molecules parallel.", "others_in_kJ_per_mol_above_it": {"2": 160}}, "sublimation": [{"change": "Ni(C4H7N2O2)2, crystal → Ni(C4H7N2O2)2, gas", "static_energy_kJ_per_mol": {"rev-vdW-DF2": 151.8, "r²SCAN-D4": 150.9, "r²SCAN+rVV10": 169.1, "PBE0-D4": 140.2, "range": "28.9 kJ/mol, 19% of their mean size"}, "enthalpy_at_298_K_kJ_per_mol": {"rev-vdW-DF2": 145.9, "r²SCAN-D4": 145.0, "r²SCAN+rVV10": 163.2, "PBE0-D4": 134.3, "range": "28.9 kJ/mol, 20% of their mean size"}, "entropy_at_298_K_and_1_bar_J_per_mol_K": 221, "zero_point_change_kJ_per_mol": -4.7}], "vapour_pressure_over_the_crystal": {"°C": [25, 200, 250, 300], "log10_Pa": {"r²SCAN-D4": [-8.8, 0.5, 2.0, 3.2], "r²SCAN+rVV10": [-12.0, -1.6, 0.1, 1.5], "PBE0-D4": [-7.0, 1.6, 3.0, 4.2]}, "K_at_which_it_is_133_Pa_(1_Torr)": {"rev-vdW-DF2": 533, "r²SCAN-D4": 529, "r²SCAN+rVV10": 598, "PBE0-D4": 489, "range": "109 K, 20% of their mean size"}}, "parts_of_the_first_static_energy_kJ_per_mol": {"parting_the_rigid_molecules_in_rev-vdW-DF2": 153.6, "their_relaxing_in_the_gas_in_rev-vdW-DF2": -1.7, "the_D4_term_of_r²SCAN-D4": 73.9, "the_D4_term_of_PBE0-D4": 134.2}, "in_rev-vdW-DF2": {"mean_bonds_Å": {"measured": {"Ni–N": 1.86}, "relaxed_crystal": {"Ni–N": 1.87}, "gas": {"Ni–N": 1.873}}, "crystal": {"stability": "In its first symmetry it had an imaginary mode at Γ, so it was pushed along that and relaxed again. That lowered it by 8.6 kJ/mol, and every value is of this lower form, of which the measured one may be an average.", "density_g_per_cm3": 1.8, "short_contacts_between_molecules_Å": {"O···H": 2.2, "H···H": 2.19, "N···N": 3.13, "Ni···Ni": 3.14}, "lowest_optical_modes_at_Γ_cm-1": "35i 1i 37 45 48 49 57 65 71 74 76 81", "space_group": "C2/c", "hall_symbol": "-C 2yc", "cell_Å_and_degrees": [12.015, 16.478, 6.277, 90.0, 120.925, 90.0], "fractional_sites": "Ni 0.0000 0.0000 0.5000; O 0.7366 0.0547 0.2257; O 0.5945 0.3388 0.5999; N 0.8198 0.9907 0.3136; N 0.4914 0.3864 0.4924; C 0.7728 0.9169 0.2675; C 0.3741 0.3552 0.3711; C 0.6309 0.9007 0.1208; C 0.3533 0.2660 0.3490; H 0.1969 0.8935 0.7055; H 0.5798 0.9405 0.1835; H 0.6087 0.8371 0.1356; H 0.5942 0.9147 0.9235; H 0.4137 0.2382 0.2831; H 0.2516 0.2503 0.2203; H 0.3839 0.2397 0.5330"}, "gas": {"Ni(C4H7N2O2)2": {"search": "The learned potential OrbMol-v2 relaxed 24 shaken starts, with any groups turned, and no other isomer tried. DFT relaxed the shape that it has in the crystal's start, and the potential's lowest. They ended within 0.3 kJ/mol.", "ligand_atoms_at_bonding_distance": "Ni has 4 N", "dipole_D": 0.0, "symmetry_within_0.3_Å_with_its_nearly_free_rotors_taken_as_round": {"symmetry_number": 4}, "lowest_modes_cm-1": "19 22 45 53 83 87 117 122 149 154 182 201", "structure_Å": "Ni 0.000 0.000 0.000; O -0.387 0.427 2.771; O 0.387 -0.427 -2.771; O -1.323 -1.848 -1.722; O 1.323 1.848 1.722; N -0.746 -0.252 1.704; N 0.746 0.252 -1.704; N -1.199 -1.353 -0.471; N 1.199 1.353 0.471; C -1.681 -1.176 1.778; C 1.681 1.176 -1.778; C -1.945 -1.821 0.498; C 1.945 1.821 -0.498; C -2.362 -1.485 3.066; C 2.362 1.485 -3.066; C -2.955 -2.900 0.309; C 2.955 2.900 -0.309; H -0.582 -1.267 -2.291; H 0.582 1.267 2.291; H -1.625 -1.794 3.824; H -3.111 -2.277 2.949; H -2.852 -0.582 3.466; H 3.111 2.277 -2.949; H 1.625 1.794 -3.824; H 2.852 0.582 -3.466; H -2.971 -3.225 -0.737; H -3.960 -2.546 0.589; H -2.725 -3.766 0.950; H 2.971 3.225 0.737; H 2.725 3.766 -0.950; H 3.960 2.546 -0.589"}}}, "doubts": ["Some of these results are doubtful; see the notes after them."], "notes_on_the_results": {"doubts": ["The crystal has an imaginary mode, of 45i cm⁻¹, so the entropy is less sure."]}, "run_times": ["r²SCAN single point on a molecule, to choose its spin, in VASP, 2 runs (31 atoms): 111 to 426 s each on 16 vCPUs (AMD EPYC).", "rev-vdW-DF2 relaxation of a crystal and its cell in VASP, 2 runs (62 atoms): 1,118 to 1,329 s each on 16 vCPUs (AMD EPYC).", "rev-vdW-DF2 force constants of a crystal by finite differences in VASP, 7 runs (248 atoms): 2,237 to 3,815 s each on 32 vCPUs (AMD EPYC, Intel Xeon).", "phonons and free energies from the force constants, in Phonopy, 2 runs (62 atoms): 4 s each on 4 vCPUs (AMD EPYC).", "single points on a crystal, up to r²SCAN+rVV10, in VASP (62 atoms): 348 s on 16 vCPUs (AMD EPYC).", "single points on a crystal, up to PBE0, in VASP (62 atoms): 5,307 s on 16 vCPUs (AMD EPYC).", "rev-vdW-DF2 single point on a molecule in its crystal's shape, in VASP (31 atoms): 192 s on 16 vCPUs (AMD EPYC).", "a search of a molecule's shapes, with the learned potential OrbMol-v2 (31 atoms): 93 s on 8 vCPUs (AMD EPYC).", "rev-vdW-DF2 relaxation of a molecule in VASP, 2 runs (31 atoms): 1,254 to 2,198 s each on 16 vCPUs (AMD EPYC).", "rev-vdW-DF2 force constants of a molecule by finite differences in VASP, 2 runs (31 atoms): 1,572 to 2,287 s each on 16 vCPUs (AMD EPYC, Intel Xeon).", "single points on a molecule, up to r²SCAN+rVV10, in VASP (31 atoms): 313 s on 16 vCPUs (Intel Xeon).", "single points on a molecule, up to PBE0, in VASP (31 atoms): 288 s on 16 vCPUs (AMD EPYC)."]}